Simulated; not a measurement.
{"step": "SiH2CH3* → CH3* + SiH2*", "face": "C54-TiSi₂(131)", "about": "Part of a network of reactions for the thermal atomic layer deposition of TiSi2 on itself. The slab was cut from the crystal at rev-vdW-DF2's lattice (a = 4.805, b = 8.267, c = 8.541 Å), and is 7.5 Å thick, with its lowest 50% of atoms held and Si and Ti outermost. In rev-vdW-DF2 its surface energy is 10% above that of the lowest face that was tried, (111), at chemical potentials midway between those of the film's equilibria with its two neighbouring solids. In rev-vdW-DF2's tests of this slab with Cl, CO and an adatom, a finer k-mesh than the energies' moved an energy of adsorption by up to 0.01 eV (0.8%), a wider cell (where the site was the same) by 0.008 eV (0.5%), and more held layers by 0.01 eV (0.7%), where the percentages are of those energies' mean size. By rev-vdW-DF2's static energies this ending would take up more Si even at the film's Si-poor limit, so a lone fragment here binds to a face that would probably be partly covered. The film is taken to be this form of the crystal, though it may grow in another, or be amorphous.", "method": "Plane-wave PAW DFT in our DFT code. rev-vdW-DF2 made the structures and vibrations, from starts that learned potentials proposed, and r²SCAN+rVV10, optB88-vdW and RPBE are single points on those structures. optB88-vdW is close kin to rev-vdW-DF2, so their agreement shows little, and RPBE has no dispersion, so it binds large fragments too weakly. A star marks what is adsorbed. Each fragment is alone in its cell on a clean face, where a film that grows is crowded and rough. Energies are electronic, with no zero-point energy unless they say so. The slab is Ti24Si48, with its lowest 36 atoms held, in a cell of 1.11 nm² by 25 Å, with a dipole correction. Its k-mesh is 2×2 shifted for structures and 3×3 shifted for energies, which are extrapolated from a Gaussian smearing of 0.2 eV. Each energy had a search for lower electronic states. rev-vdW-DF2's also tested for a magnet, and the other methods have spin only where it found one. Wavenumbers are with the slab held still, so by the reduced mass the stretch of a bond to one of its atoms is too low, by up to about half where that atom is much the lighter. Reactants and products are each at their lowest found, and apart, from runs that aren't among those timed here. Atoms count as bonded within 1.22 times the sum of their covalent radii plus 0.1 Å, and hollows of different stacking aren't told apart.", "search": "The learned potential PET-MAD began 18 scans and 40 guesses with the bonds half made, and refined the lowest, which it also tried at 24 other places. Another learned potential climbed from 32 copies of the lowest tops. DFT tried 2 of the lowest paths, and a lower one may exist. Moves between sites and conformers are taken to be faster than the step. One calculator jumped between all these structures, which is the likely cause of any warning on its trajectory's energy.", "known_errors": ["Against 15 barriers of small molecules on Ru, Rh, Ir and NiAl, derived from measurements (three are those of functionals that match molecular beams, one of them RPBE), the mean absolute error was 0.41 eV (46% of the mean size) in rev-vdW-DF2, 0.50 (55%) in r²SCAN+rVV10, 0.35 (39%) in optB88-vdW and 0.16 (18%) in RPBE. On average rev-vdW-DF2 put the 7 from the gas 0.56 eV (77%) too low, the 5 splittings on the surface 0.29 eV (31%) too low and the 3 recombinations 0.28 eV (22%) too high. In rev-vdW-DF2, 29 differences between them of over 0.2 eV (0.87 on average) were 58% off, and 86% had the right sign. So rev-vdW-DF2 missed our pass mark (0.2 eV and 25%, with differences under 50% off and 85% right in sign). RPBE met it. Trends between faces are barely tested. No measured case had a halogen, a precursor or a large ligand, or was on Mo or a silicide.", "A random 162 steps were searched again on PET-MAD alone, about three times as hard and from another seed. In rev-vdW-DF2 its top was over 0.1 eV lower (about 14% of a typical barrier) in 24, and that much higher in 11. Only 10 of the lower ones were converged saddles that lead to the products, and those were at most 0.5 eV lower.", "As a test of the program alone, VASP made r²SCAN+rVV10 single points on the same structures for 1099 steps of smaller fragments without spin. Its barriers differed from our DFT code's by a mean 0.004 eV (0.6% of their mean size), and by at most 0.03."], "outcome": "The top is a saddle that was converged on DFT's forces, with a negative curvature along its mode. DFT relaxations from its two sides gave the structures before and after it. Those could stop at 0.05 eV/Å, so either may be a shelf and no true minimum.", "top_above_the_reactants_eV": {"rev-vdW-DF2": 0.52, "r²SCAN+rVV10": 0.53, "optB88-vdW": 0.5, "RPBE": 0.6, "range": "0.10 eV, 19% of their mean size (0.03 eV without RPBE)"}, "reaction_energy_eV": {"rev-vdW-DF2": 0.15, "r²SCAN+rVV10": 0.1, "optB88-vdW": 0.14, "RPBE": 0.27, "range": "0.17 eV, 103% of their mean size (0.05 eV without RPBE)", "signs": "agree"}, "rates": {"about": "By transition-state theory, at kT/h over the highest in free energy of the top and the two sides, with no tunnelling, diffusion or count of equivalent paths. Where two fragments meet, a constant is per site, and is to be multiplied by both coverages. The adsorbate's atoms vibrate harmonically on a rigid slab, with imaginary modes and those under 50 cm⁻¹ raised to that, which understates the entropy of what is loosely bound.", "°C": [200, 300, 400], "forward": {"rev-vdW-DF2_zero_point_change_to_the_top_eV": -0.04, "rev-vdW-DF2_prefactor_over_the_top_at_300_°C_per_s": "3.5e+12", "log10_rate_constant_per_s": {"rev-vdW-DF2": [7.4, 8.4, 9.0], "r²SCAN+rVV10": [7.3, 8.3, 9.0], "optB88-vdW": [7.6, 8.5, 9.1], "RPBE": [6.6, 7.7, 8.4], "range": [1.0, 0.8, 0.7], "range_without_RPBE": [0.3, 0.2, 0.1]}}, "backward": {"rev-vdW-DF2_zero_point_change_to_the_top_eV": -0.03, "rev-vdW-DF2_prefactor_over_the_top_at_300_°C_per_s": "6.2e+12", "log10_rate_constant_per_s": {"rev-vdW-DF2": [9.1, 9.8, 10.2], "r²SCAN+rVV10": [8.5, 9.3, 9.8], "optB88-vdW": [9.2, 9.8, 10.3], "RPBE": [9.5, 10.1, 10.6], "range": [1.0, 0.8, 0.8], "range_without_RPBE": [0.7, 0.5, 0.5]}}}, "in_rev-vdW-DF2": {"apart": {"SiH2CH3*": "Si to 3 Si and 2 Ti; H to 1 Ti (×2)", "CH3*": "C to 1 Si", "SiH2*": "Si to 3 Si and 2 Ti; H to 1 Ti"}, "along_the_path": {"before": {"eV_against_the_top_on_the_structures_mesh": -0.08, "parting_C1–Si5_Å": 2.03, "bonded": "C to 1 Ti; H to 1 Ti (×2); Si to 3 Si and 2 Ti"}, "top": {"eV_against_the_top_on_the_structures_mesh": 0.0, "parting_C1–Si5_Å": 2.6, "bonded": "C to 1 Ti; Si to 3 Si and 2 Ti; H to 1 Ti"}, "after": {"eV_against_the_top_on_the_structures_mesh": -0.01, "parting_C1–Si5_Å": 2.91, "bonded": "C to 1 Ti; Si to 3 Si and 2 Ti; H to 1 Ti"}}, "at_the_top": {"bonds_to_the_slab_Å": {"C1–Ti(s)": [2.15], "Si5–Si(s)": [2.4, 2.48, 2.63], "Si5–Ti(s)": [2.74, 2.79], "H6–Ti(s)": [1.93]}, "own_bonds_Å": {"C1–H2": 1.12, "C1–H3": 1.1, "C1–H4": 1.1, "Si5–H6": 1.67, "Si5–H7": 1.5}, "bader_charge_e": -0.53, "bader_charges_e": {"C1": -0.47, "H2": -0.03, "H3": 0.02, "H4": 0.03, "Si5": 1.14, "H6": -0.62, "H7": -0.61}, "work_function_eV": {"clean": 4.38, "with_it": 4.48}, "d_band_centre_of_the_bonded_atoms_when_clean_eV": 0.95, "largest_move_of_a_slab_atom_Å": 0.21, "wavenumbers_cm-1": "51 129 186 228 236 275 370 513 536 558 589 772 1125 1243 1269 1331 1379 2088 2730 2983 3043", "structure_Å": "C1 0.00 0.00 2.25; H2 -0.34 -1.06 2.10; H3 -0.81 0.56 2.75; H4 0.88 -0.04 2.90; Si5 0.96 2.17 1.20; H6 2.56 2.34 1.68; H7 0.46 2.55 2.56; Ti(s) -0.24 -0.10 0.11; Si(s) 1.90 0.97 -0.75; Si(s) -0.99 2.25 -0.57; Si(s) 0.77 4.20 -0.08; Ti(s) 3.30 2.98 0.02"}}, "doubts": ["Some of these results are doubtful; see the notes after them."], "notes_on_the_results": {"doubts": ["On a rigid slab the saddle has no imaginary mode, so its lowest one is left out of the rates."]}, "run_times": ["a search for a fragment's poses with the learned potential PET-MAD (79 atoms): 335 s on 16 vCPUs (Intel Xeon).", "a search for a step's saddles with the learned potential PET-MAD (79 atoms): 1,309 s on 16 vCPUs (Intel Xeon).", "rev-vdW-DF2 search for a saddle and its ends in our DFT code, with the learned potential PET-MAD choosing the steps, 2 runs (79 atoms): 224 to 233 s each on 16 vCPUs (Intel Xeon).", "rev-vdW-DF2 relaxation of a slab in our DFT code (72 atoms): 31 s on 16 vCPUs (AMD EPYC).", "rev-vdW-DF2 single point on a slab in our DFT code, with a search for lower electronic states, 3 runs (72 to 79 atoms): 14 to 398 s each on 16 vCPUs (AMD EPYC).", "r²SCAN+rVV10 single point on a slab in our DFT code, with a search for lower electronic states, 2 runs (72 to 79 atoms): 104 to 215 s each on 16 vCPUs (AMD EPYC, Intel Xeon).", "optB88-vdW single point on a slab in our DFT code, with a search for lower electronic states, 2 runs (72 to 79 atoms): 31 to 46 s each on 16 vCPUs (AMD EPYC).", "RPBE single point on a slab in our DFT code, with a search for lower electronic states, 2 runs (72 to 79 atoms): 40 to 44 s each on 16 vCPUs (AMD EPYC, Intel Xeon).", "searches for saddles and their ends with a learned potential, and not DFT (79 atoms): 35 s on one shared H100.", "rev-vdW-DF2 force constants of an adsorbate by finite differences in our DFT code, 2 runs (79 atoms): 238 to 325 s each on 16 vCPUs (AMD EPYC, Intel Xeon)."]}